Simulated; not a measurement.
{"formula": "CaCo6P4", "space_group": "P-6m2", "property": "relaxed structure and formation energy", "method": {"name": "r²SCAN", "program": "dft", "known_error": "On magnetic metals in our tests, it missed measured formation enthalpies by 0.08 eV per atom and volumes by 2% on average. Its competing phases and elements may have used any of our builds. Put on one zero, their energies agreed within 0.13 meV per atom in nine of ten, but about one magnetic run in fifty ended in another state."}, "notes": ["A learned potential took the relaxation's first steps, and DFT finished it. No distortion of lower symmetry was looked for, except any that an order of spins or orbitals brings, so the crystal may be unstable against one.", "The hull is built from a list of measured and predicted phases of these elements, in the same method. Most of those were relaxed by a learned potential and then loosely by DFT, which in a few left the potential's cell as it was.", "In our tests the cohesive energies of 22 transition metals missed by 0.4 eV per atom on average, and a compound carries its elements' errors in proportion.", "The states at the Fermi level are averaged over about 0.1 eV.", "A label such as Co1 counts that element's sites, in the structure's order.", "The formation energy is relative to fcc Ca, ferromagnetic fcc Co (lower in r²SCAN than its usual form) and black P (measured enthalpies usually start from red P or else from white P, which lies higher).", "Our list of phases has no other structure of this formula, so none was compared.", "r²SCAN puts the magnetic metals Cr, Fe and Co too low in energy beside many of their compounds, so one that has been made can seem unstable, most of all where that element is among its competing phases. In our tests, the formation energies of CoSb, Co₂P, Zr₂Co, HfCo₂, FeGe, FeSi and Cr₃Si lay about 0.1 to 0.2 eV per atom above measured ones, but those of Pt's alloys with Cr or Fe (CrPt₃, FePt, FePt₃ and Fe₃Pt) lay about as far below.", "r²SCAN can give a metal moments that are too large, or that the real one lacks, and can choose the wrong order."], "caution": "Some of these results are doubtful; see the notes after them.", "structure": {"cell": {"a": 6.513, "c": 3.479}, "sites": [["Ca", "1a", 0, 0, 0], ["Co", "3j", 0.5347, 0.4653, 0], ["Co", "3k", 0.2042, 0.7958, 0.5], ["P", "1c", "1/3", "2/3", 0], ["P", "3k", 0.8112, 0.1888, 0.5]], "relaxed_in": "r²SCAN", "before_relaxation": {"source": "a calculated one from the Open Quantum Materials Database", "space_group": "P-6m2", "cell": {"a": 6.549, "c": 3.431}, "sites": [["Ca", "1a", 0, 0, 0], ["Co", "3j", 0.5356, 0.4644, 0], ["Co", "3k", 0.2036, 0.7964, 0.5], ["P", "1c", "1/3", "2/3", 0], ["P", "3k", 0.8094, 0.1906, 0.5]]}}, "values": {"formation_energy_eV_per_atom": -0.603, "energy_above_hull_meV_per_atom": 35, "cohesive_energy_eV_per_atom": 4.6, "band_gap_eV": 0.0, "states_at_fermi_level_per_eV_per_atom": 0.39, "unenhanced_sommerfeld_coefficient_mJ_per_K2_per_mol_of_atoms": 0.91, "density_g_per_cm3": 6.72, "volume_Å3_per_atom": 11.62, "magnetic_order": "antiferromagnetic", "kind_of_order_is_decided_in_this_method": false, "net_moment_μB_per_formula_unit": 0.0, "dimensions_of_bonding": 3, "is_polar": false, "nearest_neighbours_Å": {"Co–P": 2.22, "Ca–P": 2.75}, "neighbours": {"Ca": "6 P at 2.75 Å and 6 Co at 2.89 Å [CaP₆ trigonal prism]", "Co1": "5 P (1 at 2.27 and 4 at 2.34 Å) and 6 Co (2 at 2.58 and 4 at 2.65 Å)", "Co2": "4 P (2 at 2.22 and 2 at 2.27 Å), 6 Co (2 at 2.52 and 4 at 2.65 Å) and 2 Ca at 2.89 Å [CoP₄ tetrahedron, angles 100 to 112°]", "P1": "9 Co at 2.27 Å", "P2": "6 Co (2 at 2.22 and 4 at 2.34 Å) and 2 Ca at 2.75 Å"}, "shortest_distances_of_other_pairs_Å": {"Ca–Ca": 3.48}, "lowest_mixture_of_other_formulas": [{"formula": "Co2P", "space_group": "Fm-3m", "share_of_atoms": 0.545, "formation_energy_eV_per_atom": -0.455, "structure_is_by_analogy": true}, {"formula": "CaCo2P2", "space_group": "I4/mmm", "share_of_atoms": 0.455, "formation_energy_eV_per_atom": -0.858, "structure_is_from": "the Materials Project"}], "energy_above_that_mixture_meV_per_atom": 35}, "notes_on_the_results": {"notes": ["Through its 6 P, Ca shares faces with 2 Ca, edges with 12 Co, and corners with 12 Co. Through its 5 P, Co1 shares edges with 2 Ca and 8 Co, and corners with 4 Ca and 12 Co (Co–P–Co 120 to 136°). Through its 4 P, Co2 shares edges with 2 Ca and 6 Co, and corners with 14 Co (Co–P–Co 100 to 143°).", "The Co₂P in the mixture lies 50 meV per atom below a measured form, which is in space group Pnma (COD 9009202).", "The relaxed crystal is itself among the listed phases, one built by analogy with a form of MgCo₆P₄.", "The magnetic order is undecided, since the lowest states are too close to rank with confidence."]}, "run_times": {"relaxation_and_ground_state": ["The learned potential PET-OMat, first guess at the structure, which DFT may not use (11 atoms): 10 s on 4 vCPUs (AMD EPYC).", "r²SCAN single point, 4 runs (11 atoms): from 13 s (396 k-points, light settings) to 26 s (432 k-points, spin-polarised, light settings) on 4 vCPUs (AMD EPYC), summing to 78 s.", "r²SCAN single point, 14 runs (spin-polarised): from 15 s (11 atoms, 396 k-points, light settings) to 73 s (22 atoms, 448 k-points) on 16 vCPUs (AMD EPYC), summing to 7.1 min.", "r²SCAN relaxation, 2 runs (spin-polarised): 20 s (11 atoms, 396 k-points, 6 steps) and 47 s (22 atoms, 162 k-points, 5 steps) on 16 vCPUs (AMD EPYC).", "r²SCAN single point (11 atoms, 396 k-points, spin-polarised, light settings): 3.5 min on 4 vCPUs (AMD EPYC).", "r²SCAN single point, 2 runs (11 atoms, 396 k-points, spin-polarised, light settings): 2.6 to 4.8 min each on 16 vCPUs (AMD EPYC).", "r²SCAN single point with band energies (22 atoms, 448 k-points, bands at 170 k-points, spin-polarised): 1.8 min on 16 vCPUs (AMD EPYC).", "Together these used 5.0 vCPU-hours."]}}